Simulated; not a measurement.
{"material": "amorphous Al₆₆B₂₃Si₁₁ oxide", "family": "silicate glasses and oxynitrides", "design": {"base": "Al", "second": "Si", "second_percent": 11, "third": "B", "third_percent": 23, "fourth": null, "fourth_percent": 0, "nitrogen": 0}, "nominal_atomic_percent": {"Al": 25.83, "B": 9.0, "O": 60.86, "Si": 4.31}, "method": "The learned potential PET-MAD-S 1.6 cooled 6 melts of about 98 atoms (starting temperature 3200 to 3700 K) at 88 to 100 K/ps, with its pressure corrected to DFT's, to 45% of their starting temperature, and then to 300 K in a few ps. r²SCAN+rVV10 then relaxed each glass's atoms and volume at 0 K. Springs kept the hot anions from pairing. So fast a quench leaves more disorder than a real glass has, and the composition may really crystallise or unmix. VASP then calculated the cells in r²SCAN+rVV10 at one k-point, without spin. A cell counts as relaxed if no force is over 0.15 eV/Å. A learned potential proposes how the ions follow a strain or a field, and directions in which it slides are pinned. That can leave one cell's modulus a fifth too high. The moduli are Voigt's averages, an upper bound. Neighbours are counted within 1.32 times the cation's usual distance to its three nearest anions, and their means are over the cations. The mean bond length averages each kind of bond's median. The formation energy is from the elements' crystals and molecules, whose runs had their own cutoff and k-meshes, with no correction. The electrons' responses are plain r²SCAN's. The spectrum is of independent electrons on a finer mesh, with the empty bands raised by HSE06's shift. Tauc's line is fitted where α is 30,000 to 200,000 per cm, and no gap is given where it ends well below the cells' lowest transitions. The index is at 633 nm, from ε∞ in a finite field, with that spectrum's dispersion.", "check_against_measurements": {"summary": "Against measurements on dense films and bulk glasses of oxides and oxynitrides, this method's mean error, and its root-mean-square error in a change, were: density 1% low and 5% (45 cases); Young's modulus 18% low and 21% (29 cases); index 1% high and 3% (34 cases); dielectric constant κ 3% low and 37% (76 cases); Tauc gap 13% low and 23% (31 cases, and 1 with no value). Over amorphous materials of all sorts, they were 1% high and 2% for 50 bond lengths, and 1% high and 13% for 53 coordination numbers. No formation energy or thermal conductivity was compared.", "properties": {"density": {"bar": "met", "least_change_taken_as_resolved": "12%"}, "Young's modulus": {"bar": "missed, with an error in a change of 21% (23% among films), against a bar of 11% and 64% for predicting no change", "least_change_taken_as_resolved": "26%"}, "refractive index": {"bar": "missed, with an error in a change of 4.1% among films, against a bar of 3.5% and 19% for predicting no change", "least_change_taken_as_resolved": "7%"}, "dielectric constant κ": {"bar": "missed, with an error in a change of 37% (45% among films), against a bar of 15% and 90% for predicting no change", "least_change_taken_as_resolved": "57%"}, "Tauc gap": {"bar": "missed, with an error in a change of 23%, against a bar of 9% and 39% for predicting no change", "least_change_taken_as_resolved": "26%"}, "mean bond length": {"bar": "missed, with an error in a change of 2.7% among films, against a bar of 2% and 22% for predicting no change", "least_change_taken_as_resolved": "4%"}, "mean coordination number": {"bar": "missed, with an error in a change of 13% (15% among films), against a bar of 10% and 69% for predicting no change", "least_change_taken_as_resolved": "17%"}}}, "density_g_per_cm3": {"mean": 2.817, "standard_error": 0.036, "cells": 6}, "youngs_modulus_gpa": {"mean": 119.013, "standard_error": 5.026, "cells": 6}, "refractive_index": {"mean": 1.623, "standard_error": 0.006, "cells": 4}, "static_dielectric_constant": {"mean": 6.783, "standard_error": 0.088, "cells": 4}, "tauc_gap_ev": {"mean": 6.091, "standard_error": 0.043, "cells": 4}, "mean_coordination": {"mean": 4.188, "standard_error": 0.038, "cells": 6}, "mean_bond_length_angstrom": {"mean": 1.716, "standard_error": 0.003, "cells": 6}, "formation_energy_ev_per_atom": {"mean": -3.016, "standard_error": 0.005, "cells": 6}, "reuss_lower_bound_on_youngs_modulus_gpa": 104.864, "neighbours": {"Al": {"O": {"number": 4.576, "median_distance_angstrom": 1.809}}, "B": {"O": {"number": 3.113, "median_distance_angstrom": 1.383}}, "O": {"Al": {"number": 1.941, "median_distance_angstrom": 1.809}, "B": {"number": 0.463, "median_distance_angstrom": 1.383}, "Si": {"number": 0.289, "median_distance_angstrom": 1.621}}, "Si": {"O": {"number": 4.12, "median_distance_angstrom": 1.621}}}, "spectrum": {"note": "Near and below the gap it includes the defect states that so fast a quench leaves.", "photon_energy_ev": [5.1, 5.6, 6.1, 6.6, 7.1, 7.6, 8.1, 8.6, 9.1], "epsilon_2": [0.0, 0.001, 0.024, 0.077, 0.168, 0.31, 0.484, 0.687, 0.989]}, "notes_on_the_results": {"remarks": ["HSE06's highest filled and lowest empty levels at Γ, which may be a defect's, lie 5.32, 5.76, 5.70, 5.62 eV apart in the cells. It puts the six levels on each side of the gap 1.16 eV further apart, on average, than r²SCAN does.", "Tauc's line is fitted to the cells' mean r²SCAN spectrum of independent electrons, raised by that much, where α is 30,000 to 200,000 cm⁻¹. α first reaches 10,000 cm⁻¹ at 6.55 eV and 100,000 cm⁻¹ at 8.05 eV.", "The cells' own indices are 1.629, 1.610, 1.636, 1.618, and those cells' mean density is 2.857 g/cm³."]}, "run_times": ["melt and quench on the learned potential PET-MAD-S 1.6 (with VASP's single points, to correct its pressure), 6 runs (97 to 100 atoms): 3,723 to 9,417 s each on 4 vCPUs (AMD EPYC).", "r²SCAN+rVV10 relaxation in VASP, 6 runs (97 to 100 atoms): 169 to 481 s each on 16 vCPUs (AMD EPYC, Intel Xeon).", "r²SCAN response to a field in VASP, 4 runs (97 to 100 atoms): 438 to 775 s each on 16 vCPUs (AMD EPYC, Intel Xeon).", "r²SCAN+rVV10 force constants in VASP, 4 runs (97 to 100 atoms): 505 to 705 s each on 16 vCPUs (AMD EPYC).", "r²SCAN+rVV10 elastic constants in VASP, 6 runs (97 to 100 atoms): 574 to 903 s each on 16 vCPUs (AMD EPYC, Intel Xeon).", "HSE06 levels in VASP, 4 runs (97 to 100 atoms): 73 to 138 s each on 16 vCPUs (AMD EPYC, Intel Xeon).", "r²SCAN optical spectrum in VASP, 4 runs (97 to 100 atoms): 297 to 436 s each on 16 vCPUs (AMD EPYC, Intel Xeon)."]}